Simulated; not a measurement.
{"formula": "Cd3BeTe4", "space_group": "I-42m", "property": "point defect", "of": {"defect": "Al on Be's site"}, "method": {"name": "r²SCAN+rVV10 supercell at one k-point, searched from several starting structures in PBEsol, corrected for its size, and set against HSE06's band edges", "program": "VASP 6.6.1, with our DFT code for the band edges and the permittivity, and pydefect 0.10.1 for the correction"}, "notes": ["Charges from +1 to −1 were calculated, in a supercell of 48 atoms whose images lie 11.8 Å apart. There, at one mean-value k-point, away from Γ, VASP relaxed twelve defect structures with PBEsol, and then, with r²SCAN+rVV10, the best at each charge that the defect held. A relaxation stops, often at its first step in the second functional, once it is predicted to gain under 4 meV more in the first or 8 meV in the second, and that gain is counted. One that runs out of steps may have up to 50 meV left. The size correction (after Kumagai and Oba) uses a static permittivity of 10.1 to 10.4 by axis.", "Only the nearest neighbours are listed, so longer bonds may be left out.", "The remaining notes are on the crystal's structure and ground state.", "The gap in r²SCAN+rVV10 is typically 20 to 30% too narrow, by our tests.", "With spin–orbit coupling a gap in r²SCAN+rVV10 is usually too narrow, so it needn't be nearer the real one than the gap without."], "values": {"host_band_gap_eV": 2.07, "stable_charges": [1, 0], "transition_levels": [{"charges": "+1/0", "above_valence_band_eV": 2.05, "below_conduction_band_eV": 0.02, "kind": "shallow donor"}], "formation_energy_with_fermi_level_at_valence_band_top_eV": {"+1": -1.04, "0": 1.01, "-1": 3.29}, "formation_energy_with_fermi_level_in_mid_gap_eV": 0.0, "growth_for_these_energies": {"favours_the_defect": "most", "chemical_potentials_from_elements_at_0_K_eV": {"Al": -0.04, "Be": 0.0}, "in_equilibrium_with": ["the phases into which the crystal would decompose, in its place", "elemental Be", "solid BeTe from the Materials Project", "solid CdTe from the Materials Project", "solid CdAl₂Te₄ from the Materials Project"]}}, "structure": {"cell": {"a": 6.305, "c": 12.496}, "sites": [["Cd", "2a", 0, 0, 0], ["Cd", "4d", 0, 0.5, 0.25], ["Be", "2b", 0, 0, 0.5], ["Te", "8i", 0.2248, 0.2248, 0.3857]], "relaxed_in": "r²SCAN+rVV10", "starting_structure": "a calculated one from the Alexandria database"}, "ground_state": {"method": "r²SCAN+rVV10", "program": "our DFT code", "energy_above_hull_meV_per_atom": 15, "magnetic_order": "none"}, "notes_on_the_results": {"notes": ["Aligned by the mean electrostatic potential, HSE06's valence-band top lies 0.23 eV below r²SCAN+rVV10's, and its conduction-band bottom 0.16 eV above r²SCAN+rVV10's, whose gap is 1.67 eV with the supercell's settings. These values leave out spin–orbit coupling, which narrows the ground state's gap by 0.27 eV. Unless it is said below, a deep level stays put while those edges move, so its depth changes by that edge's shift.", "The level (+1/0) is shallow: no deeper state of its electron was found by a search that began in PBEsol, and a hydrogen-like model with a calculated band mass of 0.14 free-electron masses binds it by roughly 0.018 eV. No negative state was found to be stable in the gap (though the crossing (+1/−1) lies only 0.09 eV inside the conduction band).", "At a charge of +1, it has 4 Te at 2.63 Å, where Be had 4 Te at 2.46 Å.", "At a charge of −1 it or the atoms near it can rearrange, but the best such structure that was found misses being stable by 0.21 eV where it comes nearest: it has 3 Te at 2.77 Å and 3 Cd at 2.99 to 3.12 Å, where Be had 4 Te at 2.46 Å (of which 1 Te is now 4.31 Å away), and lies 2.0 Å off the site.", "These energies put the crystal 15 meV per atom above its competing phases of other formulas, which is within the functional's error, so it is taken as level with them, which narrows the chemical potentials' range or fixes them.", "With the Fermi level less than 1.04 eV above the valence-band top its energy is below zero, so it would form until it had pushed the Fermi level back."], "on_the_method": {"known_error": "Twenty donors' levels were 0.15 eV from measured ones on average, but the seven deeper than 0.1 eV were 0.4 off and the worst 1.4; formation energies were 0.5 eV off for Schottky and Frenkel pairs, nearly all in halides, and a like calculation of neutral oxygen vacancies was 0.8 eV off."}}, "run_times": {"this_property": ["Our DFT code, r²SCAN single point, 2 runs (8 atoms): 8 s (36 k-points) and 11 s (147 k-points) on 4 vCPUs (AMD EPYC).", "Our DFT code, r²SCAN single point with band energies, 2 runs (8 atoms, 36 k-points): 7 s (bands at 3 k-points) and 16 s (bands at 39 k-points) on 4 vCPUs (AMD EPYC).", "Our DFT code, HSE06 single point with band energies (8 atoms, 75 k-points, bands at 2 k-points): 69 s on 16 vCPUs (AMD EPYC).", "Our DFT code, r²SCAN single point with band energies (8 atoms, 75 k-points, bands at 4 k-points): 9 s on 4 vCPUs (AMD EPYC).", "Our DFT code, r²SCAN DFPT Γ-point phonons, permittivity and Born charges with their ground state (8 atoms, 75 k-points, 6×6×6 k-mesh for the density and further k-points of its own for the field's response): 51 s on 16 vCPUs (AMD EPYC).", "pydefect, finite-size charge corrections, 12 runs: 2 s each on 4 vCPUs (AMD EPYC), summing to 24 s.", "Its runs, timed or not, include those on the perfect crystal, and any on an element, but not those behind its hull of competing phases."]}}